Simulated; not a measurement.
{"formula": "AlTi4N3", "space_group": "P6_3/mmc", "property": "relaxed structure and ground state", "method": {"name": "MS2", "program": "VASP 6.6.1", "in_general": "The crystal is relaxed with density functional theory in VASP, a plane-wave PAW code, using MS2, a meta-GGA functional, with spin. DFT starts from a learned potential's guess (PET-MAD or PET-OMat) where that lies near the starting structure, and from the starting structure too where the guess goes far. A few collinear magnetic orders are tried wherever a moment survives, and the relaxation keeps the starting symmetry unless such an order lowers it. All this is at 0 K, for perfectly ordered crystals, without zero-point energy, spin–orbit coupling, a Hubbard U or long-range dispersion forces. VASP gives the energies, forces and stresses, and our own optimiser moves the atoms and the cell, with the stress corrected for the finite cutoff. In our tests, runs on one structure settled in states up to 0.17 eV per atom apart, and volumes were up to 8% too small."}, "values": {"volume_Å3_per_atom": 11.19, "density_g_per_cm3": 4.83, "formation_energy_eV_per_atom": -1.572, "band_gap_eV": 0.0, "magnetic_order": "none"}, "structure": {"cell": {"a": 2.976, "c": 23.344}, "sites": [["Al", "2c", "1/3", "2/3", 0.25], ["Ti", "4e", 0, 0, 0.1545], ["Ti", "4f", "1/3", "2/3", 0.0539], ["N", "2a", 0, 0, 0], ["N", "4f", "1/3", "2/3", 0.6053]], "relaxed_in": "MS2", "starting_structure": "a measured one from the Crystallography Open Database", "before_relaxation": {"space_group": "P6_3/mmc", "cell": {"a": 2.991, "c": 23.396}, "sites": [["Al", "2c", "1/3", "2/3", 0.25], ["Ti", "4e", 0, 0, 0.1547], ["Ti", "4f", "1/3", "2/3", 0.0542], ["N", "2a", 0, 0, 0], ["N", "4f", "1/3", "2/3", 0.605]]}}, "measured": ["Measured at an unlisted temperature: a = 2.991 Å and c = 23.396 Å (Rawn et al., Materials Research Bulletin 35, 1785, 2000; COD 1526338). The relaxed volume is 1.2% smaller. In the measured cell, the relaxed fractional coordinates put every atom within 0.01 Å of its measured place."], "notes_on_the_results": {"notes": ["Relaxed AlTi₄N₃: space group P6_3/mmc, 16 atoms in the primitive cell, 11.19 Å³ per atom, 4.83 g/cm³", "Neighbours: Al has 6 Ti at 2.81 Å and 6 Al at 2.98 Å [anticuboctahedron]. Ti1 has 3 N at 2.07 Å, 3 Al at 2.81 Å and 9 Ti (3 at 2.91 and 6 at 2.98 Å). Ti2 has 6 N (3 at 2.10 and 3 at 2.13 Å) and 12 Ti (3 at 2.91, 6 at 2.98 and 3 at 3.05 Å) [TiN₆ octahedron]. N1 has 6 Ti at 2.13 Å. N2 has 6 Ti (3 at 2.07 and 3 at 2.10 Å).", "Formation energy: −1.572 eV per atom, from fcc Al (space group Fm-3m), hcp Ti (space group P6_3/mmc) and N₂ molecules.", "Magnetism: no moments. No lower state came from starting with parallel spins.", "Band gap (MS2): none, as the valence and conduction bands overlap, by at least 0.39 eV. The density of states at the Fermi level, averaged over about 0.1 eV, is 0.15 per eV per atom."]}, "run_times": {"this_calculation": ["VASP, MS2 single point, 4 runs (16 atoms): from 4.2 min (36 k-points, spin-polarised, light settings) to 11 min (242 k-points, spin-polarised, light settings) on 4 vCPUs, summing to 29 min.", "The learned potential PET-OMat, finite-difference Hessian to precondition DFT's relaxation, 2 runs (16 atoms): 9 to 15 s each on 4 vCPUs.", "VASP, MS2 relaxation, 2 runs (16 atoms, 4 steps): 11 min (338 k-points) and 12 min (200 k-points) on 16 vCPUs.", "VASP, MS2 single point with band energies (16 atoms, 338 k-points, bands at 383 k-points): 18 min on 16 vCPUs (Intel Xeon).", "Together these used 13 vCPU-hours."]}}